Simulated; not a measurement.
{"formula": "Pd2Ag2Au7", "space_group": "Immm", "property": "plasma frequency and Fermi velocity", "method": {"name": "r²SCAN", "program": "The DFT code and BoltzTraP2 26.3.1", "known_error": "In our tests on 28 metals, its plasma frequencies missed the measured ones by 13% in the median and were mostly too high, most of all in the magnets Fe and FeSn, at 1.7 and 2.6 times the measured."}, "notes": ["BoltzTraP2 interpolated the bands from 3449 irreducible k-points. The sums over the Fermi surface are at 300 K, without spin–orbit coupling. The plasma frequency is Drude's, unscreened. All electrons are taken to have one mean free path λ, which isn't calculated. Correlations that make electrons heavier are left out."], "values": {"plasma_frequency_eV": 5.53, "rms_fermi_velocity_1e5_m_per_s": 8.56, "resistivity_times_mean_free_path_1e-16_ohm_m2": 14.3, "lowest_plasma_frequency_eV": 5.07, "highest_plasma_frequency_eV": 5.82, "resistivity_times_mean_free_path_along_best_axis_1e-16_ohm_m2": 13.0, "resistivity_times_mean_free_path_along_worst_axis_1e-16_ohm_m2": 16.6}, "structure": {"cell": {"a": 3.985, "b": 8.296, "c": 11.886}, "sites": [["Pd", "4g", 0, 0.2406, 0], ["Ag", "4i", 0, 0, 0.1732], ["Au", "2b", 0, 0.5, 0.5], ["Au", "4j", 0.5, 0, 0.3579], ["Au", "8l", 0, 0.2461, 0.3365]], "relaxed_in": "r²SCAN", "starting_structure": "a calculated one from the Alexandria database"}, "ground_state": {"method": "r²SCAN", "program": "dft", "energy_above_hull_meV_per_atom": 77, "magnetic_order": "none"}, "notes_on_the_results": {"notes": ["The plasma frequency is 5.82 eV along a, 5.66 along b and 5.07 along c, with a root mean square of 5.53. On their own k-mesh, these sums have 0.29 states per eV and atom at the Fermi level.", "The resistivity times λ is 13.0 × 10⁻¹⁶ Ω m² along b, 13.7 along a and 16.6 along c, with a harmonic mean of 14.3."]}, "run_times": {"this_property": ["r²SCAN single point with band energies, 13 runs (11 atoms, 288 k-points): from 9 s (bands at 76 k-points) to 70 s (bands at 457 k-points) on 16 vCPUs, summing to 8.4 min.", "BoltzTraP2, band interpolation and Boltzmann transport, 4 runs (11 atoms, 5 bands): from 8 s (188 irreducible k-points) to 17 s (1,258 irreducible k-points) on 4 vCPUs (AMD EPYC), summing to 45 s.", "BoltzTraP2, band interpolation and Boltzmann transport (11 atoms, 5 bands, 3,449 irreducible k-points): 38 s on 32 vCPUs (AMD EPYC).", "Together these used 2.6 vCPU-hours."]}}